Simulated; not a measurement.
{"formula": "BiInS3", "space_group": "P2_1/m", "property": "point defect", "of": {"defect": "Pb on Bi's site"}, "method": {"name": "HSE06 supercell at one k-point, with the atoms held where r²SCAN+rVV10 left them after a search in PBEsol, and corrected for its size", "program": "VASP 6.6.1, with our DFT code for the band gap and the permittivities, and pydefect 0.10.1 for the correction", "known_error": "Only two deep acceptors' levels were checked, which were 0.06 and 0.13 eV deeper than measured."}, "notes": ["Charges from +1 to −1 were calculated, in a supercell of 50 atoms whose images lie 10.2 Å apart. There, at one mean-value k-point, away from Γ, VASP relaxed nine defect structures with PBEsol, and then, with r²SCAN+rVV10, the best at each charge that the defect held. A relaxation stops, often at its first step in the second functional, once it is predicted to gain under 4 meV more in the first or 8 meV in the second, and that gain is counted. One that runs out of steps may have up to 50 meV left. The size correction (after Kumagai and Oba) uses a static permittivity of 14 to 48 by axis.", "Spin–orbit coupling is left out, and could move a level in the 6p shell of Pb by half an eV or more, though hardly one in its 6s shell.", "Only the nearest neighbours are listed, so longer bonds may be left out.", "The remaining notes are on the crystal's structure and ground state.", "Without spin–orbit coupling, the gap in r²SCAN+rVV10 of a compound of Pb, Bi or Po can be far wider than the real one, as it is in PbTe and Bi₂Te₃.", "With spin–orbit coupling a gap in r²SCAN+rVV10 is usually too narrow, so it needn't be nearer the real one than the gap without."], "caution": "Some of these results are doubtful; see the notes after them.", "values": {"host_band_gap_eV": 1.97, "stable_charges": null, "transition_levels": [{"charges": "+1/-1", "above_valence_band_eV": null, "below_conduction_band_eV": null}]}, "structure": {"cell": {"a": 6.535, "b": 3.887, "c": 9.791, "beta": 92.66}, "sites": [["Bi", "2e", 0.1092, 0.25, 0.3512], ["In", "2e", 0.7436, 0.25, 0.9946], ["S", "2e", 0.0713, 0.25, 0.851], ["S", "2e", 0.4269, 0.25, 0.1474], ["S", "2e", 0.748, 0.25, 0.4799]], "relaxed_in": "r²SCAN+rVV10", "starting_structure": "a calculated one from the Materials Project"}, "ground_state": {"method": "r²SCAN+rVV10", "program": "our DFT code", "energy_above_hull_meV_per_atom": 29, "magnetic_order": "none"}, "notes_on_the_results": {"notes": ["VASP then ran HSE06 on two of the defect's structures and on the perfect cell, with the atoms held. Those are the states that were stable in r²SCAN or might become so, and the hybrid hasn't tested any other charge. The valence-band top is the perfect cell's highest level, moved by r²SCAN's step from its k-point to the true top, and the gap of 2.0 eV is HSE06's by our DFT code. These values leave out spin–orbit coupling, which narrows the ground state's gap by 0.50 eV.", "As the Fermi level rises through the gap, the defect's charge seems to go from +1 to −1. (+1/−1) isn't settled: at a charge of 0, the search for a trapped hole found only one that has at most a quarter of its orbital on any one atom, and whose depth this method can't give. Such a carrier can still be a small polaron that one atom shares with its neighbours. By r²SCAN or r²SCAN+rVV10, with the self-interaction taken out, most that we examined had over two thirds of their orbital on seven atoms. Whatever that state's energy, the charges +1 and −1 cross 0.37 eV above the valence-band top and 1.60 eV below the conduction-band bottom, so the acceptor level is at least that deep. The charge of +1 may not be stable at all, since the state at a charge of 0 may lie lower.", "Counting from the valence-band top, the study from r²SCAN+rVV10's energies, in the same gap, has (+1/−1) unsettled at 0.42 eV. Not all of that study's levels are settled.", "At a charge of −1, it has 6 S at 2.80 to 3.04 Å, where Bi had 6 S at 2.69 to 2.98 Å. At a charge of +1, it has 6 S at 2.65 to 2.84 Å, where Bi had 6 S at 2.69 to 2.98 Å.", "The remaining notes are on the crystal's structure and ground state.", "The crystal lies 29 meV per atom above another structure of this formula, one built by analogy with a form of InSbS₃, in space group Pnma."]}, "run_times": {"this_property": ["Our DFT code, r²SCAN single point, 2 runs (10 atoms): 7 s (36 k-points) and 39 s (150 k-points) on 4 vCPUs.", "Our DFT code, r²SCAN single point with band energies (10 atoms, 36 k-points, bands at 102 k-points): 7 s on 16 vCPUs (Intel Xeon).", "Our DFT code, r²SCAN single point with band energies, 4 runs (10 atoms): from 8 s (72 k-points, bands at 4 k-points) to 15 s (36 k-points, bands at 46 k-points) on 4 vCPUs (Intel Xeon), summing to 48 s.", "Our DFT code, HSE06 single point with band energies (10 atoms, 36 k-points, bands at 5 k-points): 73 s on 16 vCPUs (AMD EPYC).", "Our DFT code, r²SCAN DFPT Γ-point phonons, permittivity and Born charges with their ground state (10 atoms, 60 k-points, further k-points of its own for the field's response): 84 s on 4 vCPUs (AMD EPYC 9R45).", "pydefect, finite-size charge corrections, 13 runs: 2 to 3 s each on 4 vCPUs (AMD EPYC), summing to 33 s.", "Its runs, timed or not, include those on the perfect crystal, and the semilocal search for the defect's structures."]}}